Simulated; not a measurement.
{"material": "amorphous As₁₉Ge₉S₇₂", "family": "infrared chalcogenide glasses", "design": {"base": "S", "second": "As", "second_percent": 19, "third": "Ge", "third_percent": 9, "fourth": null, "fourth_percent": 0}, "nominal_atomic_percent": {"As": 19.0, "Ge": 9.0, "S": 72.0}, "method": "One cell of this glass, which learned potentials quenched from the melt and DFT then relaxed. One cell's values scatter about the glass's. The melts were cooled under a load, which was chosen to bring six trial glasses near their measured densities. So fast a quench leaves more disorder than a real glass has, and the composition may really crystallise or unmix. VASP then calculated the cells in r²SCAN+rVV10 at one k-point, without spin. A cell counts as relaxed if no force is over 0.15 eV/Å. A learned potential proposes how the ions follow a strain or a field, and directions in which it slides are pinned. That can leave one cell's modulus a fifth too high. The moduli are Voigt's averages, an upper bound. Neighbours are counted within 0.4 Å of the sum of their covalent radii but not across four-membered rings, and their means are over the atoms. The mean bond length averages each kind of bond's median. The formation energy is from the elements' crystals and molecules, whose runs had their own cutoff and k-meshes, with no correction. The electrons' responses are plain r²SCAN's. The spectrum is of independent electrons on a finer mesh, with the empty bands raised by HSE06's shift. Tauc's line is fitted where α is 100,000 to 400,000 per cm. The index is at 1550 nm, from that spectrum alone. The index leaves out the defects' absorption, below the Tauc gap or under 0.25 eV in r²SCAN. A nearly gapless cell's index can be a fifth from the others'.", "check_against_measurements": {"summary": "Against measurements on chalcogenide films and glasses, this method's mean error, and its root-mean-square error in a change, were: density 3% low and 4% (32 cases, and 1 with no value); Young's modulus 14% low and 20% (32 cases); index 7% high and 11% (18 cases); dielectric constant κ 4% high and 24% (8 cases, and 2 with no value); Tauc gap 22% low and 29% (27 cases). Over amorphous materials of all sorts, they were 1% high and 2% for 50 bond lengths, and 1% high and 13% for 53 coordination numbers. Between like materials the Tauc gap did no better than predicting no change. There were too few cases to judge dielectric constant κ. No formation energy or thermal conductivity was compared.", "properties": {"density": {"bar": "met", "least_change_taken_as_resolved": "10%"}, "Young's modulus": {"bar": "missed, with an error in a change of 20%, against a bar of 13% and 44% for predicting no change", "least_change_taken_as_resolved": "22%"}, "refractive index": {"bar": "missed, with an error in a change of 11%, against a bar of 3.5% and 22% for predicting no change", "least_change_taken_as_resolved": "13%"}, "mean bond length": {"bar": "missed, with an error in a change of 2.7% among films, against a bar of 2% and 22% for predicting no change", "least_change_taken_as_resolved": "4%"}, "mean coordination number": {"bar": "missed, with an error in a change of 13% (15% among films), against a bar of 10% and 69% for predicting no change", "least_change_taken_as_resolved": "17%"}}, "failed": {"Tauc gap, between like materials": "an error in a change of 29%, against a bar of 9% and 24% for predicting no change"}}, "atoms_in_the_cell": {"As": 20, "Ge": 9, "S": 74}, "density_g_per_cm3": 2.727, "youngs_modulus_gpa": 13.626, "mean_coordination": 2.369, "mean_bond_length_angstrom": 2.225, "formation_energy_ev_per_atom": -0.083, "static_dielectric_constant": 7.188, "refractive_index": 2.259, "tauc_gap_ev": 2.289, "bulk_modulus_gpa": 10.39, "shear_modulus_gpa": 5.317, "electronic_dielectric_constant": 5.353, "hse06_gap_between_levels_at_gamma_ev": 0.978, "failures": [], "structure_from_the_learned_potential": {"cubic_cell_side_angstrom": 14.078, "positions_angstrom": {"As": [[2.437, 10.782, 4.736], [0.594, 2.952, 3.867], [12.366, 1.262, 1.732], [10.976, 11.149, 8.164], [0.636, 13.65, 3.006], [4.181, 5.296, 7.914], [9.671, 4.421, 3.31], [7.676, 2.067, 1.389], [2.433, 8.645, 14.043], [2.767, 5.615, 3.403], [4.46, 11.15, 1.368], [0.547, 3.663, 13.695], [3.439, 2.185, 12.332], [2.957, 12.1, 10.715], [14.073, 10.577, 7.227], [10.578, 12.026, 0.797], [11.817, 6.832, 6.528], [6.802, 5.708, 3.546], [6.528, 0.759, 11.703], [5.517, 8.404, 7.761]], "Ge": [[4.792, 2.16, 8.571], [7.425, 13.07, 1.344], [12.782, 2.721, 10.944], [12.386, 6.302, 13.7], [12.022, 13.951, 11.261], [7.969, 1.367, 8.522], [10.966, 11.207, 11.571], [2.353, 7.651, 6.435], [10.761, 5.393, 11.425]], "S": [[0.359, 5.84, 0.341], [3.839, 7.013, 4.859], [9.934, 1.526, 7.465], [10.946, 4.605, 13.538], [12.019, 10.645, 2.037], [9.54, 2.23, 2.665], [5.469, 4.103, 2.542], [5.624, 2.544, 12.82], [2.048, 6.006, 7.907], [8.875, 8.557, 7.384], [1.755, 13.564, 11.98], [13.665, 2.198, 5.844], [3.516, 1.231, 6.991], [9.135, 0.683, 5.754], [1.994, 0.599, 8.23], [6.49, 0.551, 2.617], [12.778, 3.306, 2.686], [8.659, 5.874, 10.774], [13.132, 0.946, 9.657], [6.175, 11.842, 0.011], [3.37, 10.483, 13.326], [7.666, 7.83, 13.171], [8.268, 5.512, 1.844], [1.438, 10.393, 10.426], [7.382, 9.516, 10.486], [4.452, 7.662, 0.55], [1.977, 7.595, 12.034], [8.21, 1.907, 10.665], [3.76, 3.841, 9.596], [8.18, 8.481, 5.43], [0.51, 3.916, 11.423], [8.623, 12.919, 6.488], [3.981, 3.731, 3.896], [0.549, 8.401, 5.565], [11.794, 1.626, 12.626], [13.198, 3.763, 7.01], [7.159, 13.397, 7.883], [11.188, 9.688, 9.998], [3.477, 9.325, 7.455], [3.23, 0.103, 13.274], [8.088, 4.48, 4.945], [2.187, 12.684, 8.582], [12.286, 7.016, 11.599], [1.143, 11.938, 1.6], [11.367, 7.691, 0.997], [0.416, 0.751, 1.076], [11.403, 4.554, 6.285], [11.018, 7.139, 4.392], [0.86, 5.083, 4.532], [9.78, 10.545, 13.335], [12.699, 9.307, 0.728], [0.739, 12.03, 5.556], [8.968, 11.813, 2.377], [8.543, 0.435, 0.01], [4.958, 8.988, 2.03], [5.226, 6.778, 9.305], [7.57, 5.881, 12.485], [11.324, 3.969, 9.824], [9.802, 6.768, 7.698], [12.893, 12.158, 12.245], [11.993, 9.818, 6.627], [6.633, 2.898, 7.586], [6.23, 8.837, 12.171], [5.489, 11.532, 3.669], [5.04, 0.445, 9.986], [9.861, 8.838, 4.316], [2.683, 8.749, 10.517], [2.793, 3.643, 14.001], [3.819, 12.548, 4.314], [10.074, 13.063, 10.653], [1.42, 10.25, 2.721], [12.463, 13.817, 3.419], [5.966, 10.159, 9.217], [12.853, 12.353, 8.216]]}}, "structure_relaxed_by_dft": {"cubic_cell_side_angstrom": 14.019, "positions_angstrom": {"As": [[2.37, 10.619, 4.827], [0.55, 2.941, 3.841], [12.298, 1.264, 1.716], [10.85, 11.094, 8.137], [0.848, 13.678, 2.804], [4.114, 5.323, 7.901], [9.656, 4.391, 3.301], [7.659, 2.113, 1.282], [2.437, 8.33, 0.078], [2.786, 5.548, 3.43], [4.587, 10.724, 1.284], [0.585, 3.662, 13.594], [3.473, 2.165, 12.292], [2.943, 12.123, 10.612], [13.906, 10.553, 7.214], [10.584, 11.9, 0.891], [11.707, 6.793, 6.513], [6.786, 5.683, 3.518], [6.512, 0.746, 11.606], [5.463, 8.397, 7.718]], "Ge": [[4.755, 2.198, 8.505], [7.389, 13.062, 1.283], [12.732, 2.724, 10.895], [12.35, 6.283, 13.661], [11.954, 13.896, 11.256], [7.958, 1.368, 8.46], [10.946, 11.119, 11.545], [2.303, 7.664, 6.422], [10.709, 5.398, 11.357]], "S": [[0.402, 5.831, 0.357], [3.821, 7.008, 4.892], [9.921, 1.464, 7.376], [10.884, 4.602, 13.473], [11.778, 10.475, 2.337], [9.486, 2.208, 2.612], [5.452, 4.066, 2.517], [5.665, 2.583, 12.695], [1.962, 6.045, 7.912], [8.785, 8.518, 7.46], [1.784, 13.5, 12.015], [13.51, 2.214, 5.794], [3.448, 1.311, 6.914], [9.107, 0.607, 5.674], [1.928, 0.7, 8.179], [6.331, 0.622, 2.424], [12.711, 3.335, 2.599], [8.605, 5.858, 10.691], [13.072, 0.926, 9.631], [6.138, 11.743, 13.985], [3.306, 10.371, 13.465], [7.656, 7.818, 13.084], [8.294, 5.527, 1.843], [1.432, 10.415, 10.432], [7.401, 9.648, 10.418], [4.535, 7.411, 0.305], [1.866, 7.613, 12.0], [8.248, 1.863, 10.623], [3.706, 3.85, 9.569], [8.016, 8.416, 5.542], [0.538, 3.924, 11.336], [8.544, 12.822, 6.42], [4.023, 3.696, 3.933], [0.575, 8.464, 5.404], [11.736, 1.658, 12.602], [13.13, 3.771, 6.995], [7.103, 13.362, 7.833], [11.187, 9.612, 9.952], [3.391, 9.358, 7.476], [3.304, 0.085, 13.25], [8.047, 4.447, 4.915], [2.092, 12.727, 8.517], [12.269, 7.008, 11.559], [0.897, 11.775, 1.54], [11.336, 7.603, 1.091], [0.346, 0.738, 0.883], [11.305, 4.526, 6.339], [10.844, 7.16, 4.381], [0.857, 5.049, 4.538], [9.844, 10.399, 13.358], [12.731, 9.187, 1.153], [0.685, 11.927, 5.477], [8.87, 11.807, 2.394], [8.528, 0.427, 13.942], [5.089, 8.557, 1.888], [5.136, 6.813, 9.297], [7.54, 5.862, 12.418], [11.269, 3.954, 9.762], [9.722, 6.712, 7.712], [12.854, 12.104, 12.234], [11.876, 9.815, 6.53], [6.621, 2.938, 7.572], [6.271, 8.867, 12.075], [5.329, 11.482, 3.544], [5.005, 0.464, 9.888], [9.648, 8.837, 4.378], [2.686, 8.774, 10.545], [2.838, 3.662, 13.921], [3.857, 12.488, 4.388], [10.008, 12.968, 10.653], [2.067, 10.424, 2.507], [12.711, 13.875, 3.496], [5.96, 10.18, 9.141], [12.721, 12.332, 8.16]]}}, "run_times": ["melt and quench on a learned NEP in LAMMPS, and an anneal on PET-MAD-S 1.6, 6 runs (97 to 103 atoms): 1,032 to 1,153 s each on 4 vCPUs (AMD EPYC).", "r²SCAN+rVV10 relaxation in VASP, 6 runs (97 to 103 atoms): 446 to 1,029 s each on 16 vCPUs (AMD EPYC, Intel Xeon).", "r²SCAN response to a field in VASP, with no result: 94 s on 16 vCPUs (AMD EPYC).", "r²SCAN+rVV10 elastic constants in VASP, 5 runs (97 to 103 atoms): 625 to 1,144 s each on 16 vCPUs (AMD EPYC).", "HSE06 levels in VASP, 4 runs (97 to 103 atoms): 158 to 1,031 s each on 16 vCPUs (AMD EPYC, Intel Xeon).", "r²SCAN optical spectrum in VASP, 4 runs (97 to 103 atoms): 455 to 755 s each on 16 vCPUs (AMD EPYC, Intel Xeon).", "r²SCAN response to a field in VASP, 3 runs (97 to 103 atoms): 1,241 to 2,717 s each on 16 vCPUs (AMD EPYC, Intel Xeon).", "r²SCAN+rVV10 force constants in VASP, 3 runs (97 to 103 atoms): 491 to 656 s each on 16 vCPUs (AMD EPYC).", "r²SCAN+rVV10 elastic constants in VASP, with no result: 893 s on 16 vCPUs (AMD EPYC)."]}